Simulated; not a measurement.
{"formula": "Ho4Ir7Ge6", "space_group": "Im-3m", "property": "Mössbauer parameters", "of": {"nucleus": "193Ir"}, "method": {"name": "r²SCAN", "program": "our DFT code", "known_error": "These runs use's own PAW data, which differ from the ground state's."}, "notes": ["Spin–orbit coupling is left out, which can move the gradients at and beside Ir. In our tests it moved some heavy elements' by next to nothing, and Bi's in Bi₂Se₃ by over half.", "The remaining notes are on the crystal's structure and ground state.", "Ho is calculated as trivalent, with its 4f electrons held in the core, so their moment and levels are left out. Its PAW file is pslibrary's, regenerated with an added f projector that was set by agreement with VASP.", "The ground state's values with spin–orbit coupling are our DFT code's without it, plus the changes that VASP finds in r²SCAN, since our DFT code can't add it with our PAW files that hold 4f electrons in the core."], "values": {"sites": {"Ir1": {"isomer_shift_mm_per_s": -0.93, "quadrupole_splitting_mm_per_s": 0}, "Ir2": {"isomer_shift_mm_per_s": -0.07, "quadrupole_splitting_mm_per_s": 0.55, "Vzz_1e21_V_per_m2": 3.56, "asymmetry": 0, "Vzz_axis": "along ⟨100⟩"}}, "mean_isomer_shift_mm_per_s": -0.2}, "structure": {"cell": {"a": 8.326}, "sites": [["Ho", "8c", 0.25, 0.25, 0.25], ["Ir", "2a", 0, 0, 0], ["Ir", "12d", 0.25, 0, 0.5], ["Ge", "12e", 0.3187, 0, 0]], "relaxed_in": "r²SCAN", "starting_structure": "a calculated one from the Materials Project"}, "ground_state": {"method": "r²SCAN", "program": "our DFT code", "energy_above_hull_meV_per_atom": 0, "magnetic_order_without_4f_moments": "none"}, "notes_on_the_results": {"notes": ["The parameters are for atoms at rest. Velocities are for the γ ray of 73 keV. The splitting has the sign of eQVzz, for the ground level's tabulated quadrupole moment Q of +751 mb (Stone, IAEA, INDC(NDS)-0833, 2021). A site's number counts its element's sites in the structure's order.", "By Löwdin's projections in our DFT code, Ir1's d orbitals hold 8.01 electrons; Ir2's d orbitals hold 8.05 electrons, and dxy + dx²−y² − (dxz + dyz)/2 − dz² is +0.17, with z along the axis of Vzz. These counts move charge from anions to cations, so they compare only between sites with like neighbours, and to about 0.03 electron. A positive imbalance makes Vzz more positive, but uneven p orbitals, which aren't counted, often outweigh it.", "The isomer shift is against Ir metal, from the density at the nucleus by a straight line that is fitted to the measured shifts of 7 sites. So few sites make the known error itself unsure, and five of them are complex ions, which we calculated in salts of our own choice. Any hyperfine field from the 4f moments of Ho is left out."]}, "run_times": {"this_property": ["Our DFT code, r²SCAN single point with electric field gradients (17 atoms, 9×9×9 k-mesh): 70 s on 4 vCPUs (Intel Xeon).", "Our DFT code, r²SCAN single point with electric field gradients on a coarser k-mesh as a check (17 atoms, 7×7×7 k-mesh): 41 s on 4 vCPUs (Intel Xeon).", "Our DFT code, r²SCAN single point (17 atoms, 7×7×7 k-mesh): 29 s on 4 vCPUs (AMD EPYC).", "Together these used 9.3 vCPU-minutes."]}}